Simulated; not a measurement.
{"formula": "Li2InGaTe4", "space_group": "I-4", "property": "spin–orbit splittings at the band edges", "method": {"name": "r²SCAN with spin–orbit coupling", "program": "dft", "known_error": "In our tests on 11 semiconductors with no atom heavier than tellurium, r²SCAN's split-off energies were typically 5% under the measured ones (in Carrier and Wei, arXiv:cond-mat/0403409), while its gaps are usually too narrow, and its spin splittings have had only one test against measurement (Sakano et al., arXiv:1205.3005)."}, "notes": ["The bands, and so the gap, were made self-consistent with spin–orbit coupling, with no atom moved.", "Coordinates of k are in the reciprocal axes of the conventional cell.", "The remaining notes are on the crystal's structure and ground state.", "The gap in r²SCAN+rVV10 is typically 20 to 30% too narrow, by our tests.", "With spin–orbit coupling a gap in r²SCAN+rVV10 is usually too narrow, so it needn't be nearer the real one than the gap without."], "structure": {"cell": {"a": 6.387, "c": 12.185}, "sites": [["Li", "2a", 0, 0, 0], ["Li", "2c", 0, 0.5, 0.25], ["In", "2b", 0, 0, 0.5], ["Ga", "2d", 0, 0.5, 0.75], ["Te", "8g", 0.2361, 0.2539, 0.8699]], "relaxed_in": "r²SCAN+rVV10", "starting_structure": "a calculated one from the Open Quantum Materials Database"}, "values": {"r²SCAN_gap_without_the_coupling_eV": 2.11, "r²SCAN_gap_with_the_coupling_eV": 1.83, "valence_top_at": "Γ", "conduction_bottom_at": "near k = (0.47, 0.49, 0)", "valence_split_off_energy_eV": 0.85, "valence_spin_splitting_meV": 0, "valence_spin_splitting_coefficient_α_eV_Å": 0.16, "conduction_spin_splitting_meV": 38, "conduction_spin_splitting_coefficient_α_eV_Å": 0.63}, "ground_state": {"method": "r²SCAN+rVV10", "program": "dft", "energy_above_hull_meV_per_atom": 1, "magnetic_order": "none"}, "notes_on_the_results": {"notes": ["Without the coupling, the valence edge at Γ has three levels within 121 meV. With it, the second pair of levels there lies 85 meV lower than the first, and the third 894 meV lower. That fits one threefold level which the crystal field has split, with a split-off energy of 845 meV, though the levels' orbitals weren't examined.", "Without the coupling, the conduction edge isn't a threefold level that lies clear of the other bands, so it gets no split-off energy.", "Spins at the valence edge: the band's two branches lie within 1 meV of each other. Near Γ they part by 2αk, with a linear coefficient α of 0.16 eV Å across [0 0 1] and next to nothing along it. The spins turn the opposite way to k as k goes round the point, in Dresselhaus's pattern. Their component along any one axis makes up at most 50% of their squared length, with each direction of k weighted by its splitting squared. Rashba's pattern makes up 0% of the spins' squared length, with the same weights.", "Spins at the conduction edge: the band's two branches lie 38 meV apart. The edge lies 0.031 Å⁻¹ from the zone-boundary point k = (0.5, 0.5, 0), where time reversal makes them meet, and 9.3 meV lower than the band there. Near that point they part by 2αk, with a linear coefficient α of 0.63 eV Å roughly along [2 1 0], 0.24 along [0 0 1], and next to nothing at right angles to both. The spins keep mostly to one axis, roughly along [3 −2 0]. Their component along it makes up 97% of their squared length, with each direction of k weighted by its splitting squared. The points that are equivalent to it, or nearly, have other axes, and over them all the share is 48%. Rashba's pattern makes up 36% of the spins' squared length, with the same weights."]}, "run_times": {"this_property": ["r²SCAN single point, 2 runs (8 atoms): 4 s (36 k-points) and 6 s (144 k-points) on 4 vCPUs (AMD EPYC).", "r²SCAN single point with band energies, 2 runs (8 atoms, 36 k-points): 5 s (bands at 11 k-points) and 9 s (bands at 49 k-points) on 4 vCPUs (AMD EPYC).", "r²SCAN+SOC single point with band energies (8 atoms, 36 k-points, with a search for the band edges over many further k-points): 54 s on 16 vCPUs (Intel Xeon).", "Together these used 16 vCPU-minutes."]}}